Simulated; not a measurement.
{"formula": "Si19Te8", "space_group": "R3c", "property": "orbital make-up of the electronic states", "method": {"name": "r²SCAN, with Löwdin's projections of the states", "program": "our DFT code", "known_error": "In our tests on 61 crystals, our DFT code and VASP agreed within 0.05 eV on a centre and 1 point on a share nine times in ten, but another choice of orbitals often changes a share by 10 to 60% of itself, and typically moves a centre by 0.1 eV, or by 0.3 for an early metal's d and 0.7 for a metal's p."}, "notes": ["Our DFT code projects the states on free atoms' orbitals, made orthogonal by Löwdin's method, and our own script averages over energy, so counts and shares are approximate.", "A shell's centre is the mean energy of the middle 80% of its filled states, over all its element's atoms, and its marks are the means around their 10% and 90% points. Its count includes its share of the bonds, so a formally empty shell has one too.", "Energies are from the valence-band top, and states are counted down to −17 eV. A shell may have gaps between its marks, so its centre is a mean and needn't be a level. Weight in a distant band can pull a mark far out, and the centre too.", "The shares of the highest filled and the lowest empty state are means over any states that are degenerate with them. Those within 0.3 eV can differ, since a flatter band nearby can outweigh that state.", "The rest of the states lies in shells that aren't named, such as most elements' outer s, or in no orbital, as between the atoms.", "These states are calculated without spin–orbit coupling, which would split Te 5p."], "caution": "The crystal's structure or ground state is in some doubt; see the notes after the results.", "values": {"filled_shells": {"Si 3p": {"electrons_per_atom": 2.7, "centre_eV": null, "lower_mark_eV": null, "upper_mark_eV": -1.2}, "Te 5s": {"electrons_per_atom": 1.8, "centre_eV": -10.76, "lower_mark_eV": -12.7, "upper_mark_eV": -5.4}, "Te 5p": {"electrons_per_atom": 4.2, "centre_eV": -2.36, "lower_mark_eV": -6.3, "upper_mark_eV": -0.4}}, "shares_within_0.3_eV_of_the_valence_band_top_percent": {"Te 5p": 71, "Si 3p": 20, "Te 5s": 1, "the rest": 8}, "shares_within_0.3_eV_of_the_conduction_band_bottom_percent": {"Si 3p": 52, "Te 5p": 14, "Te 5s": 6, "the rest": 28}, "shares_of_the_highest_filled_state_percent": {"Te 5p": 72, "Si 3p": 20, "the rest": 8}, "shares_of_the_lowest_empty_state_percent": {"Si 3p": 49, "Te 5p": 13, "Te 5s": 7, "the rest": 31}}, "structure": {"cell": {"a": 14.855, "c": 18.418}, "sites": [["Si", "6a", 0, 0, 0], ["Si", "18b", 0.0089, 0.2475, 0.3937], ["Si", "18b", 0.0583, 0.4876, 0.7486], ["Si", "18b", 0.0887, 0.1819, 0.4748], ["Si", "18b", 0.1063, 0.5477, 0.366], ["Si", "18b", 0.1531, 0.4189, 0.3789], ["Si", "18b", 0.1765, 0.4875, 0.947], ["Te", "6a", 0, 0, 0.1409], ["Te", "6a", 0, 0, 0.3292], ["Te", "18b", 0.0868, 0.4113, 0.5638], ["Te", "18b", 0.2028, 0.4182, 0.7474]], "relaxed_in": "r²SCAN", "starting_structure": "a calculated one from the Alexandria database"}, "ground_state": {"method": "r²SCAN", "program": "our DFT code", "energy_above_hull_meV_per_atom": 109, "magnetic_order": "none"}, "notes_on_the_results": {"notes": ["Part of Si 3p lies far down, among the s bands, which pull its lower mark down to −9.3 eV, and can pull its centre too, which comes out at −3.93 eV, so neither is given as a value.", "The remaining notes are on the crystal's structure and ground state.", "Without spin–orbit coupling, a narrow gap in r²SCAN of a compound of Sb, Te, Hg or Tl can be too wide as well as too narrow."]}, "run_times": {"this_property": ["Our DFT code, r²SCAN single point with density of states (54 atoms, 3×3×3 k-mesh, 6×6×6 k-mesh for the density of states): 5.1 min on 16 vCPUs (AMD EPYC)."]}}